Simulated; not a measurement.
{"formula": "Be", "space_group": "Im-3m", "property": "relaxed structure and formation energy", "method": {"name": "r²SCAN", "program": "dft", "known_error": "On elements in our tests, it missed measured volumes by 1.5% on average. Its competing phases and elements may have used any of our builds. Put on one zero, their energies agreed within 0.13 meV per atom in nine of ten, but about one magnetic run in fifty ended in another state."}, "notes": ["A learned potential took the relaxation's first steps, and DFT finished it. No distortion of lower symmetry was looked for, except any that an order of spins or orbitals brings, so the crystal may be unstable against one.", "The hull is built from a list of measured and predicted phases of these elements, in the same method. Most of those were relaxed by a learned potential and then loosely by DFT, which in a few left the potential's cell as it was.", "The states at the Fermi level are averaged over about 0.1 eV.", "The formation energy is relative to hcp Be.", "A real form can lie above another if it is made at high pressure or temperature. DFT can also misrank two forms, as r²SCAN puts rutile above anatase, and hcp Co above bcc."], "structure": {"cell": {"a": 2.5}, "sites": [["Be", "2a", 0, 0, 0]], "relaxed_in": "r²SCAN", "before_relaxation": {"source": "a calculated one from the Materials Project", "space_group": "Im-3m", "cell": {"a": 2.506}, "sites": [["Be", "2a", 0, 0, 0]]}}, "values": {"formation_energy_eV_per_atom": 0.099, "energy_above_hull_meV_per_atom": 99, "cohesive_energy_eV_per_atom": 3.7, "band_gap_eV": 0.0, "states_at_fermi_level_per_eV_per_atom": 0.11, "unenhanced_sommerfeld_coefficient_mJ_per_K2_per_mol_of_atoms": 0.27, "density_g_per_cm3": 1.92, "volume_Å3_per_atom": 7.81, "magnetic_order": "none", "dimensions_of_bonding": 3, "is_polar": false, "nearest_neighbours_Å": {"Be–Be": 2.17}, "neighbours": {"Be": "14 Be (8 at 2.17 and 6 at 2.50 Å)"}}, "measured": ["The measured melting point is 1560 K (assessed by Tolias, arXiv:2203.01457, 2022).", "Measured on Be (P63/mmc): Sommerfeld coefficient 0.17 mJ/(K² mol of atoms) (from the heat capacity).", "Measured on Be (P63/mmc): Sommerfeld coefficient 0.171 mJ/(K²·mol of atoms).", "Measured on Be (hex, P63/mmc): Sommerfeld coefficient 0.17 mJ/(K²·mol of atoms).", "Measured on Be (α): band gap 0 eV (a metal, no gap).", "Measured on Be (P63/mmc): band gap 0 eV (a metal, no gap).", "Measured on Be (P63/mmc): cohesive energy 3.36 eV per atom (sublimation energy).", "Measured on Be (P63/mmc): cohesive energy 324.3 kJ/mol (atomization enthalpy at 298 K).", "Measured on Be (P63/mmc): cohesive energy 321.3 kJ/mol.", "Measured: density 1.806 g/cm³ (bcc, 1523 K).", "Measured on Be (P63/mmc): volume 8.11 Å³/atom (diffraction)."], "notes_on_the_results": {"notes": ["Another structure of this formula, a measured one (COD 9017314) in space group P6_3/mmc, lies 99 meV per atom below the crystal. That structure has a formation energy of −0.001 eV per atom and 7.9 Å³ per atom, and is listed with 2 atoms in its primitive cell. On its own mesh of k-points, that structure's gap is zero in r²SCAN.", "The relaxed crystal is itself among the listed phases, one from the Materials Project, and the Materials Project or the COD lists a sample in its space group.", "No moments survive from a start with parallel spins."]}, "run_times": {"relaxation_and_ground_state": ["r²SCAN single point (1 atom, 11×11×11 k-mesh, spin-polarised): 3 s on 4 vCPUs (AMD EPYC).", "r²SCAN relaxation, 2 runs (1 atom): 5 s (23×23×23 k-mesh, 5 steps) and 5 s (30×30×30 k-mesh, 4 steps) on 4 vCPUs (AMD EPYC).", "r²SCAN single point with band energies (1 atom, 18×18×18 k-mesh, bands at 755 k-points): 5 s on 4 vCPUs (AMD EPYC).", "Together these used 72 vCPU-seconds."]}}